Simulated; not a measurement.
{"material": "β-Al₀.₂₅Ga₁.₇₅O₃/β-AlIn₀.₂₅Ga₀.₇₅O₃ on β-AlIn₀.₂₅Ga₀.₇₅O₃(−201)", "family": "junctions of β-Ga₂O₃'s alloys", "design": {"substrate": "beta-AlIn0.25Ga0.75O3", "face": "-201", "first": "beta-Al0.25Ga1.75O3", "second": "beta-AlIn0.25Ga0.75O3"}, "junction": "β-Al₀.₂₅Ga₁.₇₅O₃/β-AlIn₀.₂₅Ga₀.₇₅O₃ on β-AlIn₀.₂₅Ga₀.₇₅O₃(−201)", "structure": "β-gallia", "substrate": "β-AlIn₀.₂₅Ga₀.₇₅O₃", "face": "(−201)", "method": {"program": "dft", "version": "0.2.0 for most permittivities and relaxations of superlattices", "settings": "PAW at 520 eV. Each layer is relaxed in r²SCAN as a strained bulk crystal. Its band edges are those of a dielectric-dependent hybrid, which is PBE0 with its share of exact exchange set once to the inverse of the layer's electronic permittivity in r²SCAN. r²SCAN adds the shifts from a finer k-mesh and from spin–orbit coupling. The potentials at the atoms of an r²SCAN superlattice line up the two layers, whose middles are held while the interfaces relax, and the barriers are the mean of its two interfaces'."}, "check_against_measurements": {"summary": "The barrier for electrons was compared with 10 measured junctions of β-(Al,Ga)₂O₃ on β-Ga₂O₃ (Bhuiyan et al., 2020, 2021 and 2023; Wakabayashi et al., 2018), each a valence offset from photoemission plus measured gaps, with up to 52% Al, which was rounded to eighths. Its mean error was 0.07 eV in a value and 0.12 eV in a change between two junctions, but nine of the ten come from one laboratory and are uncertain by 0.15 to 0.2 eV, and four are on (100), which isn't offered here since its calculated value depends by up to 0.2 eV on where the alloy's cell is cut. The barrier for holes, on which the type of alignment rests, failed its check, and the face's effect, alloys with In or more Al, other substrates and the gaps are unchecked.", "properties": {"barrier for electrons": {"bar": "met", "least_change_taken_as_resolved": "0.2 eV"}}, "failed": {"barrier for holes": "an error in a change of 0.133 eV, against a bar of 0.06 and 0.125 for predicting no change"}}, "warnings": "An alloy is one small ordered cell, the interfaces are undoped, and the atoms don't vibrate. Whether a layer could be grown, or would relax its strain, separate or take another structure, is untested.", "definitions": "The barrier for electrons is the second layer's conduction edge less the first's, and that for holes is the first's valence edge less the second's. Of the four methods, the last is the result, and the only one that the check against measurements speaks of. The substrate only sets the lattice in the plane. Strain is positive under tension, against a lattice that in an alloy is interpolated linearly between calculated ones.", "barriers_from_the_first_layer_into_the_second_eV": {"r²SCAN": {"electrons": 0.453, "holes": -0.167}, "HSE06": {"electrons": 0.396, "holes": -0.145}, "dielectric-dependent hybrid": {"electrons": 0.472, "holes": 0.005}, "that hybrid with spin–orbit coupling": {"electrons": 0.472, "holes": 0.004}}, "calculated_alignment": "between straddling and staggered, as one barrier is under 0.1 eV", "layers": [{"material": "β-Al₀.₂₅Ga₁.₇₅O₃", "is_an_ordered_model_of_an_alloy": true, "strains_along_the_cell_vectors_in_the_plane_percent": [0.36, -0.07], "principal_strains_in_the_plane_percent": [-0.07, 0.36], "strain_along_the_growth_percent": -0.16, "mean_bonds_A": {"Al–O": 1.945, "Ga–O": 1.995, "Ga–O in tetrahedra": 1.844}, "electronic_permittivity_r2scan": 3.67, "share_of_exact_exchange": 0.273, "orbitals_of_the_edges_r2scan": {"valence": {"O 2p": 0.985, "Ga 4p": 0.006, "Ga 3d": 0.006}, "conduction": {"O 2s": 0.314, "O 2p": 0.026, "Al 3s": 0.04, "Ga 4s": 0.607, "Ga 4p": 0.012}}, "gap_eV": {"r²SCAN": 3.187, "HSE06": 4.329, "dielectric-dependent hybrid": 5.293, "that hybrid with spin–orbit coupling": 5.293}, "structure_before_relaxing_A": {"symbols": ["O", "O", "O", "O", "O", "O", "O", "O", "O", "O", "O", "O", "Al", "Ga", "Ga", "Ga", "Ga", "Ga", "Ga", "Ga"], "cell": [[14.720552, 0.0, 0.0], [0.0, 3.021, 0.0], [3.40945, 0.0, 4.667198]], "positions": [[3.286506, 0.0, 1.012782], [10.646782, 1.5105, 1.012782], [13.04174, 0.0, 1.026783], [5.681464, 1.5105, 1.026783], [8.204898, 0.0, 1.236807], [15.565174, 1.5105, 1.236807], [9.925104, 0.0, 3.43039], [2.564828, 1.5105, 3.43039], [5.088262, 0.0, 3.640414], [12.448538, 1.5105, 3.640414], [14.843496, 0.0, 3.654416], [7.48322, 1.5105, 3.654416], [5.025444, 0.0, 0.028003], [12.38572, 1.5105, 0.028003], [13.104558, 0.0, 4.639194], [5.744282, 1.5105, 4.639194], [14.708341, 0.0, 1.796871], [7.348065, 1.5105, 1.796871], [3.421662, 0.0, 2.870327], [10.781938, 1.5105, 2.870327]]}, "structure_after_relaxing_A": {"symbols": ["O", "O", "O", "O", "O", "O", "O", "O", "O", "O", "O", "O", "Al", "Ga", "Ga", "Ga", "Ga", "Ga", "Ga", "Ga"], "cell": [[14.720552, 0.0, 0.0], [0.0, 3.021, 0.0], [3.421568, 0.0, 4.663969]], "positions": [[3.361269, 0.0, 0.992493], [10.640136, 1.5105, 1.026183], [13.063633, 0.0, 1.024028], [5.67312, 1.5105, 0.964601], [8.184011, -0.0, 1.236408], [15.597849, 1.5105, 1.221994], [9.874726, 0.0, 3.475021], [2.586927, 1.5105, 3.430392], [5.126065, -0.0, 3.621854], [12.420446, 1.5105, 3.640699], [14.842792, -0.0, 3.655834], [7.528506, 1.5105, 3.666808], [5.027229, -0.0, 0.008528], [12.389566, 1.5105, 0.018961], [13.086882, 0.0, 4.658546], [5.786472, 1.5105, 4.647895], [14.722814, 0.0, 1.796087], [7.306188, 1.5105, 1.804729], [3.458543, 0.0, 2.856623], [10.74402, 1.5105, 2.892012]]}}, {"material": "β-AlIn₀.₂₅Ga₀.₇₅O₃", "is_an_ordered_model_of_an_alloy": true, "strains_along_the_cell_vectors_in_the_plane_percent": [0.0, 0.0], "principal_strains_in_the_plane_percent": [-0.0, 0.0], "strain_along_the_growth_percent": 0.07, "mean_bonds_A": {"In–O": 2.129, "Al–O": 1.951, "Al–O in tetrahedra": 1.795, "Ga–O in tetrahedra": 1.839}, "electronic_permittivity_r2scan": 3.4, "share_of_exact_exchange": 0.294, "orbitals_of_the_edges_r2scan": {"valence": {"O 2p": 0.98, "Al 3p": 0.007}, "conduction": {"O 2s": 0.286, "O 2p": 0.091, "In 5s": 0.166, "Al 3s": 0.137, "Al 3p": 0.008, "Ga 4s": 0.296, "Ga 4p": 0.012}}, "gap_eV": {"r²SCAN": 3.473, "HSE06": 4.58, "dielectric-dependent hybrid": 5.769, "that hybrid with spin–orbit coupling": 5.769}, "structure_before_relaxing_A": {"symbols": ["O", "O", "O", "O", "O", "O", "O", "O", "O", "O", "O", "O", "In", "Al", "Al", "Al", "Al", "Ga", "Ga", "Ga"], "cell": [[14.720552, 0.0, 0.0], [0.0, 3.021, 0.0], [3.4063, 0.0, 4.653538]], "positions": [[3.285822, 0.0, 1.009818], [10.646098, 1.5105, 1.009818], [13.041047, 0.0, 1.023778], [5.680771, 1.5105, 1.023778], [8.204063, 0.0, 1.233187], [15.564339, 1.5105, 1.233187], [9.922788, 0.0, 3.42035], [2.562512, 1.5105, 3.42035], [5.085805, 0.0, 3.629759], [12.446081, 1.5105, 3.629759], [14.841029, 0.0, 3.64372], [7.480753, 1.5105, 3.64372], [5.025425, 0.0, 0.027921], [12.385701, 1.5105, 0.027921], [13.101426, 0.0, 4.625616], [5.74115, 1.5105, 4.625616], [14.707127, 0.0, 1.791612], [7.346852, 1.5105, 1.791612], [3.419724, 0.0, 2.861926], [10.78, 1.5105, 2.861926]]}, "structure_after_relaxing_A": {"symbols": ["O", "O", "O", "O", "O", "O", "O", "O", "O", "O", "O", "O", "In", "Al", "Al", "Al", "Al", "Ga", "Ga", "Ga"], "cell": [[14.720552, 0.0, 0.0], [0.0, 3.021, 0.0], [3.448173, 0.0, 4.656591]], "positions": [[3.083773, 0.0, 1.041761], [10.750941, 1.5105, 0.931721], [13.069028, 0.0, 0.981753], [5.761605, 1.5105, 1.189765], [8.374576, 0.0, 1.193843], [15.446603, 1.5105, 1.262656], [10.140069, 0.0, 3.344951], [2.496832, 1.5105, 3.457069], [4.967331, 0.0, 3.76311], [12.601926, 1.5105, 3.678362], [14.878855, 0.0, 3.60788], [7.322133, 1.5105, 3.608914], [5.01399, 0.0, -0.01356], [12.395027, 1.5105, -0.010257], [13.257564, 0.0, 4.618507], [5.610166, 1.5105, 4.691031], [14.668768, 0.0, 1.793703], [7.47698, 1.5105, 1.754847], [3.357873, 0.0, 2.889925], [11.013206, 1.5105, 2.779929]]}}], "superlattice": {"thicknesses_A": {"β-Al₀.₂₅Ga₁.₇₅O₃": 14.0, "β-AlIn₀.₂₅Ga₀.₇₅O₃": 14.0}, "atoms_held": [1, 4, 7, 10, 13, 16, 19, 22, 25, 28, 31, 34, 37, 40, 43, 46, 49, 52, 55, 58, 61, 64, 67, 70, 73, 76, 79, 82, 85, 88, 91, 94, 97, 100, 103, 106, 109, 112, 115, 118], "structure_before_relaxing_A": {"symbols": ["O", "O", "O", "O", "O", "O", "O", "O", "O", "O", "O", "O", "O", "O", "O", "O", "O", "O", "O", "O", "O", "O", "O", "O", "O", "O", "O", "O", "O", "O", "O", "O", "O", "O", "O", "O", "Al", "Al", "Al", "Ga", "Ga", "Ga", "Ga", "Ga", "Ga", "Ga", "Ga", "Ga", "Ga", "Ga", "Ga", "Ga", "Ga", "Ga", "Ga", "Ga", "Ga", "Ga", "Ga", "Ga", "O", "O", "O", "O", "O", "O", "O", "O", "O", "O", "O", "O", "O", "O", "O", "O", "O", "O", "O", "O", "O", "O", "O", "O", "O", "O", "O", "O", "O", "O", "O", "O", "O", "O", "O", "O", "In", "In", "In", "Al", "Al", "Al", "Al", "Al", "Al", "Al", "Al", "Al", "Al", "Al", "Al", "Ga", "Ga", "Ga", "Ga", "Ga", "Ga", "Ga", "Ga", "Ga"], "cell": [[14.720552, 0.0, 0.0], [0.0, 3.021, 0.0], [5.888671, 0.0, 27.96168]], "positions": [[3.361269, 0.0, 0.992493], [6.782837, 0.0, 5.656462], [10.204405, 0.0, 10.320431], [10.640136, 1.5105, 1.026183], [14.061704, 1.5105, 5.690152], [2.76272, 1.5105, 10.354121], [13.063633, 0.0, 1.024028], [1.764649, 0.0, 5.687997], [5.186217, 0.0, 10.351966], [5.67312, 1.5105, 0.964601], [9.094688, 1.5105, 5.62857], [12.516256, 1.5105, 10.292539], [8.184011, 0.0, 1.236408], [11.605579, 0.0, 5.900377], [15.027147, 0.0, 10.564346], [0.877297, 1.5105, 1.221994], [4.298865, 1.5105, 5.885963], [7.720433, 1.5105, 10.549932], [9.874726, 0.0, 3.475021], [13.296294, 0.0, 8.13899], [16.717862, 0.0, 12.802959], [2.586927, 1.5105, 3.430392], [6.008495, 1.5105, 8.094361], [9.430063, 1.5105, 12.75833], [5.126065, 0.0, 3.621854], [8.547633, 0.0, 8.285823], [11.969201, 0.0, 12.949792], [12.420446, 1.5105, 3.640699], [15.842014, 1.5105, 8.304668], [4.54303, 1.5105, 12.968637], [14.842792, 0.0, 3.655834], [3.543808, 0.0, 8.319803], [6.965376, 0.0, 12.983772], [7.528506, 1.5105, 3.666808], [10.950074, 1.5105, 8.330777], [14.371642, 1.5105, 12.994746], [5.027229, 0.0, 0.008528], [8.448797, 0.0, 4.672497], [11.870365, 0.0, 9.336466], [12.389566, 1.5105, 0.018961], [1.090582, 1.5105, 4.68293], [4.51215, 1.5105, 9.346899], [13.086882, 0.0, 4.658546], [16.50845, 0.0, 9.322515], [5.209466, 0.0, 13.986484], [5.786472, 1.5105, 4.647895], [9.20804, 1.5105, 9.311864], [12.629608, 1.5105, 13.975833], [14.722814, 0.0, 1.796087], [3.42383, 0.0, 6.460056], [6.845398, 0.0, 11.124025], [7.306188, 1.5105, 1.804729], [10.727756, 1.5105, 6.468698], [14.149324, 1.5105, 11.132667], [3.458543, 0.0, 2.856623], [6.880111, 0.0, 7.520592], [10.301679, 0.0, 12.184561], [10.74402, 1.5105, 2.892012], [14.165588, 1.5105, 7.555981], [2.866604, 1.5105, 12.21995], [13.348477, 0.0, 15.033668], [16.79665, 0.0, 19.690259], [5.524271, 0.0, 24.34685], [6.295093, 1.5105, 14.923628], [9.743266, 1.5105, 19.580219], [13.191439, 1.5105, 24.23681], [8.61318, 0.0, 14.97366], [12.061353, 0.0, 19.630251], [15.509526, 0.0, 24.286842], [16.026309, 1.5105, 15.181672], [4.75393, 1.5105, 19.838263], [8.202103, 1.5105, 24.494854], [3.918728, 0.0, 15.18575], [7.366901, 0.0, 19.842341], [10.815074, 0.0, 24.498932], [10.990755, 1.5105, 15.254563], [14.438928, 1.5105, 19.911154], [17.887101, 1.5105, 24.567745], [5.684221, 0.0, 17.336858], [9.132394, 0.0, 21.993449], [12.580567, 0.0, 26.65004], [12.761536, 1.5105, 17.448976], [16.209709, 1.5105, 22.105567], [19.657882, 1.5105, 26.762158], [15.232035, 0.0, 17.755017], [18.680208, 0.0, 22.411608], [7.407829, 0.0, 27.068199], [8.146078, 1.5105, 17.670269], [11.594251, 1.5105, 22.32686], [15.042424, 1.5105, 26.983451], [10.423007, 0.0, 17.599787], [13.87118, 0.0, 22.256378], [17.319353, 0.0, 26.912969], [17.586837, 1.5105, 17.600821], [6.314458, 1.5105, 22.257412], [9.762631, 1.5105, 26.914003], [15.278694, 0.0, 13.978347], [4.006315, 0.0, 18.634938], [7.454488, 0.0, 23.291529], [7.939179, 1.5105, 13.98165], [11.387352, 1.5105, 18.638241], [14.835525, 1.5105, 23.294832], [8.801716, 0.0, 18.610414], [12.249889, 0.0, 23.267005], [15.698062, 0.0, 27.923596], [15.87487, 1.5105, 18.682938], [19.323043, 1.5105, 23.339529], [2.161993, 1.5105, 0.03444], [10.21292, 0.0, 15.78561], [13.661093, 0.0, 20.442201], [17.109266, 0.0, 25.098792], [17.741684, 1.5105, 15.746754], [6.469305, 1.5105, 20.403345], [9.917478, 1.5105, 25.059936], [13.622577, 0.0, 16.881832], [17.07075, 0.0, 21.538423], [5.798371, 0.0, 26.195014], [6.557358, 1.5105, 16.771836], [10.005531, 1.5105, 21.428427], [13.453704, 1.5105, 26.085018]]}, "structure_after_relaxing_A": {"symbols": ["O", "O", "O", "O", "O", "O", "O", "O", "O", "O", "O", "O", "O", "O", "O", "O", "O", "O", "O", "O", "O", "O", "O", "O", "O", "O", "O", "O", "O", "O", "O", "O", "O", "O", "O", "O", "Al", "Al", "Al", "Ga", "Ga", "Ga", "Ga", "Ga", "Ga", "Ga", "Ga", "Ga", "Ga", "Ga", "Ga", "Ga", "Ga", "Ga", "Ga", "Ga", "Ga", "Ga", "Ga", "Ga", "O", "O", "O", "O", "O", "O", "O", "O", "O", "O", "O", "O", "O", "O", "O", "O", "O", "O", "O", "O", "O", "O", "O", "O", "O", "O", "O", "O", "O", "O", "O", "O", "O", "O", "O", "O", "In", "In", "In", "Al", "Al", "Al", "Al", "Al", "Al", "Al", "Al", "Al", "Al", "Al", "Al", "Ga", "Ga", "Ga", "Ga", "Ga", "Ga", "Ga", "Ga", "Ga"], "cell": [[14.720552, 0.0, 0.0], [0.0, 3.021, 0.0], [5.888671, 0.0, 27.96168]], "positions": [[3.322076, -0.0, 0.959293], [6.782837, 0.0, 5.656462], [10.186456, -0.0, 10.318076], [10.585074, 1.5105, 0.986461], [14.061704, 1.5105, 5.690152], [2.785228, 1.5105, 10.305003], [13.032742, -0.0, 1.01234], [1.764649, 0.0, 5.687997], [5.174918, 0.0, 10.374139], [5.692443, 1.5105, 0.96322], [9.094688, 1.5105, 5.62857], [12.48443, 1.5105, 10.264886], [8.233639, 0.0, 1.187975], [11.605579, 0.0, 5.900377], [15.042635, 0.0, 10.584857], [0.912022, 1.5105, 1.196636], [4.298865, 1.5105, 5.885963], [7.704711, 1.5105, 10.530589], [9.871022, -0.0, 3.462956], [13.296294, 0.0, 8.13899], [16.974011, 0.0, 12.714166], [2.586027, 1.5105, 3.428955], [6.008495, 1.5105, 8.094361], [9.361273, 1.5105, 12.758506], [5.107931, -0.0, 3.613169], [8.547633, 0.0, 8.285823], [11.829272, -0.0, 13.013908], [12.401748, 1.5105, 3.634118], [15.842014, 1.5105, 8.304668], [4.720724, 1.5105, 12.958808], [14.835758, -0.0, 3.633914], [3.543808, 0.0, 8.319803], [7.090233, 0.0, 12.991224], [7.528015, 1.5105, 3.648284], [10.950074, 1.5105, 8.330777], [14.153346, 1.5105, 12.911214], [5.020509, 0.0, 0.019692], [8.448797, 0.0, 4.672497], [11.847967, -0.0, 9.312813], [12.330639, 1.5105, -0.00071], [1.090582, 1.5105, 4.68293], [4.520713, 1.5105, 9.317558], [13.083801, -0.0, 4.636008], [16.50845, 0.0, 9.322515], [5.357165, 0.0, 13.986606], [5.777158, 1.5105, 4.624435], [9.20804, 1.5105, 9.311864], [12.444775, 1.5105, 14.04633], [14.726693, -0.0, 1.752366], [3.42383, 0.0, 6.460056], [6.849695, 0.0, 11.141675], [7.35135, 1.5105, 1.771403], [10.727756, 1.5105, 6.468698], [14.112832, 1.5105, 11.062661], [3.440311, -0.0, 2.828155], [6.880111, 0.0, 7.520592], [10.217645, -0.0, 12.179196], [10.733095, 1.5105, 2.858722], [14.165588, 1.5105, 7.555981], [3.094439, 1.5105, 12.128468], [13.388257, 0.0, 15.067191], [16.79665, 0.0, 19.690259], [5.543864, 0.0, 24.35318], [6.35549, 1.5105, 14.964691], [9.743266, 1.5105, 19.580219], [13.174247, 1.5105, 24.284996], [8.650251, 0.0, 14.982803], [12.061353, 0.0, 19.630251], [15.518714, -0.0, 24.266681], [15.980098, 1.5105, 15.183594], [4.75393, 1.5105, 19.838263], [8.24053, 1.5105, 24.522192], [3.862865, -0.0, 15.241502], [7.366901, 0.0, 19.842341], [10.810748, -0.0, 24.481321], [10.96211, 1.5105, 15.29516], [14.438928, 1.5105, 19.911154], [17.896834, 1.5105, 24.585257], [5.687648, 0.0, 17.352104], [9.132394, 0.0, 21.993449], [12.336229, -0.0, 26.748102], [12.762675, 1.5105, 17.452336], [16.209709, 1.5105, 22.105567], [19.729487, 1.5105, 26.76844], [15.245448, 0.0, 17.767661], [18.680208, 0.0, 22.411608], [7.544255, 0.0, 27.017321], [8.1652, 1.5105, 17.675968], [11.594251, 1.5105, 22.32686], [14.876433, 1.5105, 26.995356], [10.430898, 0.0, 17.623546], [13.87118, 0.0, 22.256378], [17.192405, -0.0, 26.907923], [17.572581, 1.5105, 17.623412], [6.314458, 1.5105, 22.257412], [9.965355, 1.5105, 26.989997], [15.273714, -0.0, 13.94951], [4.006315, 0.0, 18.634938], [7.474335, 0.0, 23.313824], [8.003143, 1.5105, 14.002105], [11.387352, 1.5105, 18.638241], [14.835373, 1.5105, 23.322121], [8.808876, 0.0, 18.632832], [12.249889, 0.0, 23.267005], [15.548044, -0.0, 27.932374], [15.882396, 1.5105, 18.702988], [19.323043, 1.5105, 23.339529], [2.346875, 1.5105, -0.036206], [10.210101, 0.0, 15.829989], [13.661093, 0.0, 20.442201], [17.097252, -0.0, 25.088582], [17.678984, 1.5105, 15.776653], [6.469305, 1.5105, 20.403345], [9.961491, 1.5105, 25.117902], [13.639821, 0.0, 16.911218], [17.07075, 0.0, 21.538423], [5.882251, 0.0, 26.202435], [6.566447, 1.5105, 16.808406], [10.005531, 1.5105, 21.428427], [13.238938, 1.5105, 26.172622]]}}, "run_times": ["r²SCAN relaxation of a strained layer in the DFT code, 2 runs (20 atoms): 47 to 53 s each on 16 vCPUs (AMD EPYC, Intel Xeon).", "r²SCAN bands and permittivity of a strained layer in the DFT code, 2 runs (20 atoms): 45 to 96 s each on 16 vCPUs (AMD EPYC, Intel Xeon).", "r²SCAN, HSE06, dielectric-dependent hybrid and spin–orbit levels of a strained layer in the DFT code, 2 runs (20 atoms): 49 to 60 s each on 16 vCPUs (AMD EPYC).", "r²SCAN relaxation of the superlattice (120 atoms): 81 s on 16 vCPUs (AMD EPYC)."]}